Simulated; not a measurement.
{"pair": "V–Pd", "atomic_numbers": [23, 46], "series": ["Short-range repulsion between V and another atom", "Short-range repulsion between Pd and another atom"], "about": "The energy of two neutral atoms as they're pushed together, over that of the separate atoms in the same method. It sets how an ion scatters and slows in plasma etching, sputtering and implantation. Each value is that of the lowest electronic state found with the nuclei at rest. A real collision can be too fast to stay in that state, and can eject electrons, and in a solid the neighbours change the last few eV.", "method": "All-electron calculations in PySCF, spin-unrestricted, with scalar relativity (spin-free X2C), Gaussian nuclei, density fitting and no spin–orbit coupling. The basis is Dyall's uncontracted all-electron triple-zeta one, to which we added even-tempered diffuse functions, and d and f functions in its gaps. It has no counterpoise correction. Of the functionals, r²SCAN is the main one, and only ωB97M-V has a term for dispersion.", "search": "At each distance r²SCAN searched the spins and the numbers of filled σ, π, δ and φ orbitals, in the like double-zeta basis, with real orbitals and the symmetry C2v. It moved one electron at a time, tried the neighbouring distances' configurations and orbitals, and tried opposite spins on the two atoms. The other methods ranked up to twelve of its configurations within 2 eV of its lowest, in that basis. Its own lowest few and each of theirs were then run in the triple-zeta basis, where each method gives its lowest. They all start from r²SCAN's orbitals, so they can miss a state that it puts higher or lacks, as where Hartree–Fock would part the two spins further, or slide into another of the same symmetry. No solution's stability was tested, so one may be a saddle point, and too high. For each free atom, up to eight within 2 eV were run in every method. A d-block atom was also run from every high-spin filling of its s and d orbitals, and of their hybrids. Under about 100 eV, Hartree–Fock then made a like search of its own for the pair, and gives the lower of its two results. MP2 and CCSD(T) weren't run on that search's states.", "correlated_methods": "CCSD(T) is unrestricted MP2 in the triple-zeta basis, plus the difference between CCSD(T) and MP2 in the double-zeta one, without its highest empty orbitals. For the pair it's the lowest over the configurations that are lowest in r²SCAN, ωB97M-V or MP2. A run with an amplitude over 0.6 has broken down, and isn't counted, for the pair or for an atom. CCSD(T) also needs the same Hartree–Fock determinant in both bases. So under 100 eV it isn't given where a jump in the difference between their MP2 correlation energies suggests otherwise, as at about 0.2% of points. MP2 and CCSD(T) correlate the outer 31 of the 69 electrons, and are given only at distances where a gap still lies between those and the rest. In MP2 tests of four heavy pairs that freeze shallow shells, that raised the repulsion by up to 4% at 20 to 110 eV, and by up to 16% at a few eV.", "formulas": "ZBL, Kr–C and Molière aren't calculations of this pair. They're the general screened Coulomb formulas that simulators of sputtering and implantation use, with the last two on Firsov's screening length, as in SDTrimSP's manual (Mutzke et al., report IPP 2019-02).", "numerical_checks": "A sample of 89 pairs was searched again, about twice as widely. Atoms with open d shells are the hardest to search, and there is one such atom in 39 of those pairs, and two in 14. Of the sample's 1845 distances, the second search was over 0.05 eV lower at 5 (at worst by 0.08 eV, for Mg–La at 2.2 Å, or 4% of its energy of 2.11 eV), and the first at 4 (at worst by 0.12 eV, for Br–Zr at 2 Å, or 7.1% of its energy of -1.67 eV). At 24 test geometries of 12 pairs, a much finer grid, exact integrals on the same density, and dropping fewer nearly dependent functions each moved r²SCAN's repulsion by at most 0.004 eV, and at most 0.7%.", "lab_check": "This sort of pair hasn't been checked against measurements, which we have only for pairs of noble gases. Pairs of noble gases missed our check against 26 curves of 14 pairs, which were fitted to the scattering of fast beams between 1954 and 1974, and mostly come from one review (Leonas, Sov. Phys. Usp. 15, 266 (1973)). At the middles of those curves, from 0.4 to 78 eV, r²SCAN's closest approach is off by a mean 5.4% (the mark was 5%, the signed mean is +3.7% and the worst 13%), CCSD(T)'s by 5.4% and the ZBL formula's by 9.7%. In its changes between pairs, of a mean 0.61 Å, r²SCAN is off by 21% (the mark was a third), with the right sign in 219 of the 222 over 0.1 Å.", "doubts": ["CCSD(T) puts the free V atom's configuration that is lowest in r²SCAN 0.3 eV over another. So the two methods' curves end in unlike atoms, and r²SCAN's last few eV are less sure, as are the formulas' errors against them.", "Some of these results are doubtful; see the notes after them."], "free_atoms_in_r²SCAN": {"V": {"spin": 5, "highest_filled_level_eV": -2.8, "spin_in_other_methods": {"ωB97M-V": 3, "Hartree–Fock": 3, "CCSD(T)": 3}}, "Pd": {"spin": 0, "highest_filled_level_eV": -4.03, "spin_in_other_methods": {"Hartree–Fock": 2}}}, "energies_eV": [{"distance_Å": 0.25, "r²SCAN": 10803.9, "LDA": 10779.3, "PBE0": 10798.4, "ωB97M-V": 10804.1, "Hartree–Fock": 10814.6, "ZBL": 10883.8, "Kr–C": 10627.5, "Molière": 10665.2}, {"distance_Å": 0.3, "r²SCAN": 7050.5, "LDA": 7030.9, "PBE0": 7046.6, "ωB97M-V": 7050.9, "Hartree–Fock": 7060.3, "MP2": 7056.7, "CCSD(T)": 7057.5, "ZBL": 7042.7, "Kr–C": 6916.2, "Molière": 7196.9}, {"distance_Å": 0.35, "r²SCAN": 4727.7, "LDA": 4712.0, "PBE0": 4725.2, "ωB97M-V": 4728.3, "Hartree–Fock": 4736.1, "MP2": 4731.2, "CCSD(T)": 4732.5, "ZBL": 4757.8, "Kr–C": 4688.0, "Molière": 5081.8}, {"distance_Å": 0.4, "r²SCAN": 3302.3, "LDA": 3289.1, "PBE0": 3300.6, "ωB97M-V": 3303.3, "Hartree–Fock": 3310.4, "MP2": 3305.0, "CCSD(T)": 3306.5, "ZBL": 3324.3, "Kr–C": 3278.1, "Molière": 3704.3}, {"distance_Å": 0.45, "r²SCAN": 2373.4, "LDA": 2361.7, "PBE0": 2371.9, "ωB97M-V": 2374.5, "Hartree–Fock": 2380.8, "MP2": 2376.1, "CCSD(T)": 2377.2, "ZBL": 2386.3, "Kr–C": 2350.3, "Molière": 2762.6}, {"distance_Å": 0.5, "r²SCAN": 1749.8, "LDA": 1739.5, "PBE0": 1748.6, "ωB97M-V": 1751.1, "Hartree–Fock": 1756.4, "MP2": 1752.4, "CCSD(T)": 1753.5, "ZBL": 1751.3, "Kr–C": 1720.4, "Molière": 2095.4}, {"distance_Å": 0.6, "r²SCAN": 987.4, "LDA": 979.9, "PBE0": 986.5, "ωB97M-V": 988.4, "Hartree–Fock": 992.9, "MP2": 988.6, "CCSD(T)": 989.7, "ZBL": 993.5, "Kr–C": 969.2, "Molière": 1249.3}, {"distance_Å": 0.7, "r²SCAN": 545.4, "LDA": 540.2, "PBE0": 544.8, "ωB97M-V": 546.4, "Hartree–Fock": 548.8, "MP2": 545.7, "CCSD(T)": 546.6, "ZBL": 593.9, "Kr–C": 575.2, "Molière": 769.5}, {"distance_Å": 0.8, "r²SCAN": 311.4, "LDA": 307.6, "PBE0": 311.3, "ωB97M-V": 312.5, "Hartree–Fock": 314.9, "MP2": 311.3, "CCSD(T)": 312.4, "ZBL": 369.0, "Kr–C": 354.9, "Molière": 484.7}, {"distance_Å": 0.9, "r²SCAN": 184.9, "LDA": 181.9, "PBE0": 185.0, "ωB97M-V": 186.1, "Hartree–Fock": 188.7, "MP2": 184.5, "CCSD(T)": 185.7, "ZBL": 236.3, "Kr–C": 225.5, "Molière": 310.3}, {"distance_Å": 1.0, "r²SCAN": 112.6, "LDA": 109.8, "PBE0": 112.8, "ωB97M-V": 113.8, "Hartree–Fock": 116.9, "MP2": 111.9, "CCSD(T)": 113.4, "ZBL": 155.1, "Kr–C": 146.5, "Molière": 201.2}, {"distance_Å": 1.1, "r²SCAN": 68.61, "LDA": 65.99, "PBE0": 68.9, "ωB97M-V": 69.78, "Hartree–Fock": 73.35, "MP2": 67.69, "CCSD(T)": 69.25, "ZBL": 104.0, "Kr–C": 96.8, "Molière": 131.8}, {"distance_Å": 1.2, "r²SCAN": 41.3, "LDA": 38.84, "PBE0": 41.7, "ωB97M-V": 42.52, "Hartree–Fock": 46.22, "MP2": 40.01, "CCSD(T)": 41.74, "ZBL": 71.04, "Kr–C": 64.81, "Molière": 87.06}, {"distance_Å": 1.3, "r²SCAN": 24.14, "LDA": 21.84, "PBE0": 24.67, "ωB97M-V": 25.4, "Hartree–Fock": 29.33, "MP2": 22.69, "CCSD(T)": 24.47, "ZBL": 49.35, "Kr–C": 43.84, "Molière": 57.9}, {"distance_Å": 1.4, "r²SCAN": 13.59, "LDA": 11.44, "PBE0": 14.23, "ωB97M-V": 14.9, "Hartree–Fock": 18.91, "MP2": 12.12, "CCSD(T)": 13.84, "ZBL": 34.81, "Kr–C": 29.9, "Molière": 38.74}, {"distance_Å": 1.5, "r²SCAN": 7.18, "LDA": 5.169, "PBE0": 7.907, "ωB97M-V": 8.554, "Hartree–Fock": 12.53, "MP2": 5.88, "CCSD(T)": 7.392, "ZBL": 24.91, "Kr–C": 20.53, "Molière": 26.06}, {"distance_Å": 1.6, "r²SCAN": 3.299, "LDA": 1.426, "PBE0": 4.105, "ωB97M-V": 4.745, "Hartree–Fock": 8.332, "MP2": 2.294, "CCSD(T)": 3.529, "ZBL": 18.06, "Kr–C": 14.18, "Molière": 17.6}, {"distance_Å": 1.8, "r²SCAN": -0.632, "LDA": -2.129, "PBE0": 0.061, "ωB97M-V": 0.617, "Hartree–Fock": 3.321, "MP2": -0.042, "CCSD(T)": -0.15, "ZBL": 9.827, "Kr–C": 6.847, "Molière": 8.124}, {"distance_Å": 2.0, "r²SCAN": -2.146, "LDA": -3.294, "PBE0": -1.48, "ωB97M-V": -1.049, "Hartree–Fock": 1.002, "MP2": -1.492, "CCSD(T)": -1.741, "ZBL": 5.561, "Kr–C": 3.353, "Molière": 3.796}], "closest_approach": {"about": "The turning point of a head-on collision with that energy in the centre-of-mass frame, by interpolating each method's energies.", "values": [{"energy_eV": 1, "distance_Å": {"r²SCAN": 1.693, "LDA": 1.616, "PBE0": 1.733, "ωB97M-V": 1.772, "MP2": 1.689, "CCSD(T)": 1.716, "ZBL": 2.671, "Kr–C": 2.346, "Molière": 2.357}, "formulas'_errors_in_%_of_r²SCAN's_distance": {"ZBL": 57.7, "Kr–C": 38.5, "Molière": 39.2}, "of_the_methods_but_Hartree–Fock": {"spread_in_%_of_r²SCAN's_distance": 9.2, "against_ZBL": "all stop the atoms closer together"}}, {"energy_eV": 3, "distance_Å": {"r²SCAN": 1.61, "LDA": 1.551, "PBE0": 1.639, "ωB97M-V": 1.664, "Hartree–Fock": 1.819, "MP2": 1.572, "CCSD(T)": 1.619, "ZBL": 2.23, "Kr–C": 2.031, "Molière": 2.062}, "formulas'_errors_in_%_of_r²SCAN's_distance": {"ZBL": 38.5, "Kr–C": 26.2, "Molière": 28.1}, "of_the_methods_but_Hartree–Fock": {"spread_in_%_of_r²SCAN's_distance": 7.0, "against_ZBL": "all stop the atoms closer together"}}, {"energy_eV": 10, "distance_Å": {"r²SCAN": 1.45, "LDA": 1.419, "PBE0": 1.461, "ωB97M-V": 1.472, "Hartree–Fock": 1.556, "MP2": 1.428, "CCSD(T)": 1.453, "ZBL": 1.794, "Kr–C": 1.695, "Molière": 1.746}, "formulas'_errors_in_%_of_r²SCAN's_distance": {"ZBL": 23.7, "Kr–C": 16.9, "Molière": 20.4}, "of_the_methods_but_Hartree–Fock": {"spread_in_%_of_r²SCAN's_distance": 3.7, "against_ZBL": "all stop the atoms closer together"}}, {"energy_eV": 30, "distance_Å": {"r²SCAN": 1.26, "LDA": 1.246, "PBE0": 1.263, "ωB97M-V": 1.268, "Hartree–Fock": 1.295, "MP2": 1.252, "CCSD(T)": 1.262, "ZBL": 1.444, "Kr–C": 1.399, "Molière": 1.464}, "formulas'_errors_in_%_of_r²SCAN's_distance": {"ZBL": 14.6, "Kr–C": 11.0, "Molière": 16.2}, "of_the_methods_but_Hartree–Fock": {"spread_in_%_of_r²SCAN's_distance": 1.7, "against_ZBL": "all stop the atoms closer together"}}, {"energy_eV": 100, "distance_Å": {"r²SCAN": 1.024, "LDA": 1.018, "PBE0": 1.025, "ωB97M-V": 1.026, "Hartree–Fock": 1.033, "MP2": 1.023, "CCSD(T)": 1.026, "ZBL": 1.11, "Kr–C": 1.092, "Molière": 1.166}, "formulas'_errors_in_%_of_r²SCAN's_distance": {"ZBL": 8.4, "Kr–C": 6.6, "Molière": 13.9}, "of_the_methods_but_Hartree–Fock": {"spread_in_%_of_r²SCAN's_distance": 0.8, "against_ZBL": "all stop the atoms closer together"}}, {"energy_eV": 300, "distance_Å": {"r²SCAN": 0.807, "LDA": 0.805, "PBE0": 0.807, "ωB97M-V": 0.808, "Hartree–Fock": 0.809, "MP2": 0.807, "CCSD(T)": 0.808, "ZBL": 0.846, "Kr–C": 0.836, "Molière": 0.908}, "formulas'_errors_in_%_of_r²SCAN's_distance": {"ZBL": 4.8, "Kr–C": 3.7, "Molière": 12.5}, "of_the_methods_but_Hartree–Fock": {"spread_in_%_of_r²SCAN's_distance": 0.4, "against_ZBL": "all stop the atoms closer together"}}, {"energy_eV": 1000, "distance_Å": {"r²SCAN": 0.598, "LDA": 0.596, "PBE0": 0.598, "ωB97M-V": 0.598, "Hartree–Fock": 0.599, "MP2": 0.598, "CCSD(T)": 0.598, "ZBL": 0.599, "Kr–C": 0.594, "Molière": 0.645}, "formulas'_errors_in_%_of_r²SCAN's_distance": {"ZBL": 0.2, "Kr–C": -0.6, "Molière": 7.9}, "of_the_methods_but_Hartree–Fock": {"spread_in_%_of_r²SCAN's_distance": 0.3, "against_ZBL": "all stop the atoms closer together"}}, {"energy_eV": 3000, "distance_Å": {"r²SCAN": 0.4141, "LDA": 0.4135, "PBE0": 0.414, "ωB97M-V": 0.4142, "Hartree–Fock": 0.4145, "MP2": 0.4143, "CCSD(T)": 0.4143, "ZBL": 0.4151, "Kr–C": 0.413, "Molière": 0.4356}, "formulas'_errors_in_%_of_r²SCAN's_distance": {"ZBL": 0.2, "Kr–C": -0.3, "Molière": 5.2}, "of_the_methods_but_Hartree–Fock": {"spread_in_%_of_r²SCAN's_distance": 0.2, "against_ZBL": "all stop the atoms closer together"}}]}, "momentum_transfer_cross_section": {"about": "The classical scattering integral of 1 − cos θ over the impact area, at that energy in the centre-of-mass frame, by our own quadrature. A calculated curve counts only where it's positive, so the pair's attraction is left out. The nuclear stopping is the energy that the moving atom loses to one at rest, integrated over the impact area, and so is that area times half its loss in a head-on collision. It's for the elements' mean masses, and leaves out electronic stopping.", "values": [{"energy_eV": 100, "area_Å²": {"r²SCAN": 3.79, "LDA": 3.74, "PBE0": 3.79, "ωB97M-V": 3.8, "MP2": 3.77, "CCSD(T)": 3.8, "ZBL": 4.54, "Kr–C": 4.37, "Molière": 4.92}, "formulas'_errors_in_%_of_r²SCAN's_area": {"ZBL": 19.9, "Kr–C": 15.4, "Molière": 29.8}, "nuclear_stopping": {"V on Pd": {"energy_in_the_laboratory_eV": 148, "eV_Å²": {"r²SCAN": 245.0, "ZBL": 294.0}}, "Pd on V": {"energy_in_the_laboratory_eV": 309, "eV_Å²": {"r²SCAN": 512.0, "ZBL": 614.0}}}}, {"energy_eV": 300, "area_Å²": {"r²SCAN": 2.42, "LDA": 2.41, "PBE0": 2.42, "ωB97M-V": 2.42, "MP2": 2.42, "CCSD(T)": 2.43, "ZBL": 2.71, "Kr–C": 2.65, "Molière": 3.09}, "formulas'_errors_in_%_of_r²SCAN's_area": {"ZBL": 11.9, "Kr–C": 9.3, "Molière": 27.4}, "nuclear_stopping": {"V on Pd": {"energy_in_the_laboratory_eV": 444, "eV_Å²": {"r²SCAN": 470.0, "ZBL": 526.0}}, "Pd on V": {"energy_in_the_laboratory_eV": 927, "eV_Å²": {"r²SCAN": 983.0, "ZBL": 1100.0}}}}, {"energy_eV": 1000, "area_Å²": {"r²SCAN": 1.37, "LDA": 1.36, "PBE0": 1.37, "ωB97M-V": 1.37, "MP2": 1.37, "CCSD(T)": 1.37, "ZBL": 1.41, "Kr–C": 1.39, "Molière": 1.65}, "formulas'_errors_in_%_of_r²SCAN's_area": {"ZBL": 3.5, "Kr–C": 1.8, "Molière": 20.8}, "nuclear_stopping": {"V on Pd": {"energy_in_the_laboratory_eV": 1479, "eV_Å²": {"r²SCAN": 885.0, "ZBL": 916.0}}, "Pd on V": {"energy_in_the_laboratory_eV": 3089, "eV_Å²": {"r²SCAN": 1850.0, "ZBL": 1910.0}}}}, {"energy_eV": 3000, "area_Å²": {"r²SCAN": 0.713, "LDA": 0.71, "PBE0": 0.712, "ωB97M-V": 0.713, "MP2": 0.714, "CCSD(T)": 0.714, "ZBL": 0.711, "Kr–C": 0.703, "Molière": 0.81}, "formulas'_errors_in_%_of_r²SCAN's_area": {"ZBL": -0.2, "Kr–C": -1.3, "Molière": 13.7}, "nuclear_stopping": {"V on Pd": {"energy_in_the_laboratory_eV": 4436, "eV_Å²": {"r²SCAN": 1380.0, "ZBL": 1380.0}}, "Pd on V": {"energy_in_the_laboratory_eV": 9267, "eV_Å²": {"r²SCAN": 2890.0, "ZBL": 2890.0}}}}]}, "electronic_states": {"about": "In r²SCAN. The screening is the energy as a share of the bare nuclei's repulsion. The spin is the excess of electrons with one spin over those with the other, or 2S. Where S² is well over S(S + 1), the determinant mixes several spin states, and its spin needn't be the true ground state's. Other methods' spins are given where their lowest configuration's differs. A dipole is positive if the second atom's end is. The next configuration's energy is over the lowest's, and is given only where one that was run lies within 1 eV. It has to differ in its numbers of σ, π, δ or φ electrons, or of doubly filled orbitals.", "values": [{"distance_Å": 0.25, "screening": 0.177, "electrons": "28 σ, 28 π, 12 δ, 1 φ", "spin": 1, "S²": 0.75, "highest_filled_level_eV": -2.12, "dipole_D": 0.12, "starts_tried": 8}, {"distance_Å": 0.3, "screening": 0.139, "electrons": "29 σ, 28 π, 12 δ", "spin": 1, "S²": 0.76, "highest_filled_level_eV": -3.91, "dipole_D": 0.99, "starts_tried": 6}, {"distance_Å": 0.35, "screening": 0.109, "electrons": "29 σ, 28 π, 12 δ", "spin": 1, "S²": 0.76, "highest_filled_level_eV": -3.63, "dipole_D": 0.88, "starts_tried": 6}, {"distance_Å": 0.4, "screening": 0.0867, "electrons": "29 σ, 28 π, 12 δ", "spin": 1, "S²": 0.75, "highest_filled_level_eV": -3.39, "dipole_D": 0.87, "starts_tried": 6}, {"distance_Å": 0.45, "screening": 0.0701, "electrons": "29 σ, 28 π, 12 δ", "spin": 1, "S²": 0.75, "highest_filled_level_eV": -3.3, "dipole_D": 1.19, "next_configuration_eV": 0.46, "starts_tried": 15}, {"distance_Å": 0.5, "screening": 0.0574, "electrons": "29 σ, 28 π, 12 δ", "spin": 1, "S²": 0.75, "highest_filled_level_eV": -3.05, "dipole_D": 2.09, "spin_in_other_methods": {"Hartree–Fock": 3}, "next_configuration_eV": 0.21, "starts_tried": 20}, {"distance_Å": 0.6, "screening": 0.0389, "electrons": "30 σ, 29 π, 10 δ", "spin": 3, "S²": 3.77, "highest_filled_level_eV": -3.54, "dipole_D": -3.22, "spin_in_other_methods": {"Hartree–Fock": 5}, "next_configuration_eV": 0.54, "starts_tried": 20}, {"distance_Å": 0.7, "screening": 0.0251, "electrons": "30 σ, 30 π, 9 δ", "spin": 3, "S²": 3.78, "highest_filled_level_eV": -3.9, "dipole_D": -2.48, "next_configuration_eV": 0.46, "starts_tried": 24}, {"distance_Å": 0.8, "screening": 0.0164, "electrons": "30 σ, 30 π, 9 δ", "spin": 3, "S²": 3.79, "highest_filled_level_eV": -4.01, "dipole_D": -2.43, "next_configuration_eV": 0.78, "starts_tried": 21}, {"distance_Å": 0.9, "screening": 0.0109, "electrons": "30 σ, 30 π, 9 δ", "spin": 3, "S²": 3.8, "highest_filled_level_eV": -4.17, "dipole_D": -2.67, "next_configuration_eV": 0.58, "starts_tried": 22}, {"distance_Å": 1.0, "screening": 0.00739, "electrons": "30 σ, 30 π, 9 δ", "spin": 3, "S²": 3.81, "highest_filled_level_eV": -4.23, "dipole_D": -2.82, "next_configuration_eV": 0.04, "starts_tried": 23}, {"distance_Å": 1.1, "screening": 0.00495, "electrons": "30 σ, 29 π, 10 δ", "spin": 3, "S²": 3.8, "highest_filled_level_eV": -3.33, "dipole_D": -2.96, "next_configuration_eV": 0.27, "starts_tried": 21}, {"distance_Å": 1.2, "screening": 0.00325, "electrons": "31 σ, 28 π, 10 δ", "spin": 3, "S²": 3.76, "highest_filled_level_eV": -3.43, "dipole_D": -0.36, "next_configuration_eV": 0.03, "starts_tried": 20}, {"distance_Å": 1.3, "screening": 0.00206, "electrons": "31 σ, 28 π, 10 δ", "spin": 3, "S²": 3.76, "highest_filled_level_eV": -3.54, "dipole_D": -0.73, "next_configuration_eV": 0.33, "starts_tried": 21}, {"distance_Å": 1.4, "screening": 0.00125, "electrons": "31 σ, 28 π, 10 δ", "spin": 3, "S²": 3.76, "highest_filled_level_eV": -3.61, "dipole_D": -0.98, "next_configuration_eV": 0.6, "starts_tried": 21}, {"distance_Å": 1.5, "screening": 0.000707, "electrons": "31 σ, 28 π, 10 δ", "spin": 3, "S²": 3.77, "highest_filled_level_eV": -3.67, "dipole_D": -1.24, "next_configuration_eV": 0.6, "starts_tried": 20}, {"distance_Å": 1.6, "screening": 0.000347, "electrons": "31 σ, 28 π, 10 δ", "spin": 3, "S²": 3.78, "highest_filled_level_eV": -3.67, "dipole_D": -1.6, "next_configuration_eV": 0.28, "starts_tried": 19}, {"distance_Å": 1.8, "screening": -7.46e-05, "electrons": "30 σ, 29 π, 10 δ", "spin": 3, "S²": 3.9, "highest_filled_level_eV": -3.31, "dipole_D": -1.47, "next_configuration_eV": 0.04, "starts_tried": 20}, {"distance_Å": 2.0, "screening": -0.000282, "electrons": "30 σ, 29 π, 10 δ", "spin": 3, "S²": 3.91, "highest_filled_level_eV": -3.93, "dipole_D": -1.63, "next_configuration_eV": 0.08, "starts_tried": 20}]}, "convergence_with_the_basis": [{"distance_Å": 0.4, "r²SCAN_eV": {"double_zeta": 3338.9, "triple_zeta": 3302.3, "quadruple_zeta": 3298.2}, "triple_over_quadruple_in_%": 0.1}, {"distance_Å": 0.8, "r²SCAN_eV": {"double_zeta": 319.5, "triple_zeta": 311.4, "quadruple_zeta": 310.2}, "triple_over_quadruple_in_%": 0.4}, {"distance_Å": 1.3, "r²SCAN_eV": {"double_zeta": 24.68, "triple_zeta": 24.14, "quadruple_zeta": 24.08}, "triple_over_quadruple_in_%": 0.3}, {"distance_Å": 1.6, "r²SCAN_eV": {"double_zeta": 3.395, "triple_zeta": 3.299, "quadruple_zeta": 3.29}, "triple_over_quadruple_in_%": 0.3}], "against_VASP": {"about": "How close VASP's PAW files can come. These are other runs than those above: r²SCAN without spin and with Fermi smearing of 0.3 eV, for the pair and its atoms, so that both codes treat spin and occupations alike. The values are free energies. VASP had its PBE-made files, a cubic box of 11 Å and the stated cutoff. Its error is against PySCF with all electrons, and includes those of its frozen cores, its overlapping spheres, its cutoff and its box, and that of PySCF's basis. The box's reached 3.5% in tests with Cs, at 3 eV. VASP's error is given as a percentage only where the all-electron repulsion is over 3 eV. A null is a run that didn't converge or finish, as VASP's may not where its spheres overlap far.", "values": [{"distance_Å": 0.9, "all_electrons_eV": 182.8, "VASP_eV": {"V and Pd at 400 eV": 41.86, "V_pv and Pd_pv at 400 eV": 218.4, "V_sv_GW and Pd_sv_GW at 900 eV": 241.8}, "error_in_%": {"V and Pd at 400 eV": -77.1, "V_pv and Pd_pv at 400 eV": 19.5, "V_sv_GW and Pd_sv_GW at 900 eV": 32.3}}, {"distance_Å": 1.0, "all_electrons_eV": 110.3, "VASP_eV": {"V and Pd at 400 eV": 22.08, "V_pv and Pd_pv at 400 eV": 131.1, "V_sv_GW and Pd_sv_GW at 900 eV": 136.0}, "error_in_%": {"V and Pd at 400 eV": -80.0, "V_pv and Pd_pv at 400 eV": 18.9, "V_sv_GW and Pd_sv_GW at 900 eV": 23.3}}, {"distance_Å": 1.1, "all_electrons_eV": 66.52, "VASP_eV": {"V and Pd at 400 eV": 11.22, "V_pv and Pd_pv at 400 eV": 78.85, "V_sv_GW and Pd_sv_GW at 900 eV": 76.43}, "error_in_%": {"V and Pd at 400 eV": -83.1, "V_pv and Pd_pv at 400 eV": 18.5, "V_sv_GW and Pd_sv_GW at 900 eV": 14.9}}, {"distance_Å": 1.2, "all_electrons_eV": 39.33, "VASP_eV": {"V and Pd at 400 eV": 5.567, "V_pv and Pd_pv at 400 eV": 47.47, "V_sv_GW and Pd_sv_GW at 900 eV": 43.24}, "error_in_%": {"V and Pd at 400 eV": -85.8, "V_pv and Pd_pv at 400 eV": 20.7, "V_sv_GW and Pd_sv_GW at 900 eV": 9.9}}, {"distance_Å": 1.3, "all_electrons_eV": 22.41, "VASP_eV": {"V and Pd at 400 eV": 2.606, "V_pv and Pd_pv at 400 eV": 28.21, "V_sv_GW and Pd_sv_GW at 900 eV": 23.96}, "error_in_%": {"V and Pd at 400 eV": -88.4, "V_pv and Pd_pv at 400 eV": 25.9, "V_sv_GW and Pd_sv_GW at 900 eV": 6.9}}, {"distance_Å": 1.4, "all_electrons_eV": 12.0, "VASP_eV": {"V and Pd at 400 eV": 1.072, "V_pv and Pd_pv at 400 eV": 16.1, "V_sv_GW and Pd_sv_GW at 900 eV": 12.55}, "error_in_%": {"V and Pd at 400 eV": -91.1, "V_pv and Pd_pv at 400 eV": 34.2, "V_sv_GW and Pd_sv_GW at 900 eV": 4.6}}, {"distance_Å": 1.5, "all_electrons_eV": 5.663, "VASP_eV": {"V and Pd at 400 eV": 0.111, "V_pv and Pd_pv at 400 eV": 8.382, "V_sv_GW and Pd_sv_GW at 900 eV": 5.841}, "error_in_%": {"V and Pd at 400 eV": -98.0, "V_pv and Pd_pv at 400 eV": 48.0, "V_sv_GW and Pd_sv_GW at 900 eV": 3.1}}, {"distance_Å": 1.6, "all_electrons_eV": 1.819, "VASP_eV": {"V and Pd at 400 eV": -0.834, "V_pv and Pd_pv at 400 eV": 3.469, "V_sv_GW and Pd_sv_GW at 900 eV": 1.877}}, {"distance_Å": 1.8, "all_electrons_eV": -1.913, "VASP_eV": {"V and Pd at 400 eV": -2.555, "V_pv and Pd_pv at 400 eV": -1.455, "V_sv_GW and Pd_sv_GW at 900 eV": -1.904}}, {"distance_Å": 2.0, "all_electrons_eV": -3.127, "VASP_eV": {"V and Pd at 400 eV": -3.359, "V_pv and Pd_pv at 400 eV": -3.03, "V_sv_GW and Pd_sv_GW at 900 eV": -3.128}}, {"distance_Å": 2.2, "all_electrons_eV": -3.263, "VASP_eV": {"V and Pd at 400 eV": -3.372, "V_pv and Pd_pv at 400 eV": -3.246, "V_sv_GW and Pd_sv_GW at 900 eV": -3.265}}]}, "notes_on_the_results": {"doubts": ["At 1.8, 2 Å a coupled-cluster amplitude is over 0.25, so one determinant describes the pair poorly, and MP2 and CCSD(T) are less sure there.", "At 1.4, 1.5 Å MP2 is over 1.5 eV and over 10% from CCSD(T), so its second order isn't enough there."]}, "run_times": ["a free atom's levels in PySCF, in r²SCAN and then Hartree–Fock, to choose its frozen core, 2 runs (1 atoms): 4 to 5 s each on 16 vCPUs (AMD EPYC).", "all-electron runs of a free atom in PySCF: a search of its configurations in r²SCAN, and then LDA, PBE0, ωB97M-V, Hartree–Fock, MP2 and CCSD(T), 2 runs (1 atoms): 96 to 179 s each on 16 vCPUs (AMD EPYC).", "all-electron runs of the pair at each distance in PySCF: a search of its configurations in r²SCAN, and then LDA, PBE0, ωB97M-V, Hartree–Fock, MP2 and CCSD(T) (2 atoms): 5,950 s on 32 vCPUs (Intel Xeon).", "a search of the pair's configurations, in all-electron Hartree–Fock in PySCF (2 atoms): 2,478 s on 16 vCPUs (Intel Xeon).", "all-electron runs of a free atom in PySCF, from each high-spin filling of its s and d orbitals: r²SCAN, LDA, PBE0, ωB97M-V, Hartree–Fock, MP2 and CCSD(T), 2 runs (1 atoms): 70 to 87 s each on 16 vCPUs (AMD EPYC, Intel Xeon).", "all-electron r²SCAN single points without spin in PySCF, of the pair and its atoms (2 atoms): 289 s on 16 vCPUs (AMD EPYC)."]}